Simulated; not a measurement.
{"formula": "LaFePdSb2", "space_group": "P2_1/m", "property": "plasma frequency and Fermi velocity", "method": {"name": "r²SCAN", "program": "The DFT code and BoltzTraP2 26.3.1", "known_error": "In our tests on 28 metals, its plasma frequencies missed the measured ones by 13% in the median and were mostly too high, most of all in the magnets Fe and FeSn, at 1.7 and 2.6 times the measured."}, "notes": ["BoltzTraP2 interpolated the bands from 2562 irreducible k-points. The sums over the Fermi surface are at 300 K, without spin–orbit coupling. The plasma frequency is Drude's, unscreened. All electrons are taken to have one mean free path λ, which isn't calculated. Correlations that make electrons heavier are left out.", "These are the figures of the magnetic order that is given, and can change much with that order.", "The remaining notes are on the crystal's structure and ground state.", "r²SCAN puts the magnetic metals Cr, Fe and Co too low in energy beside many of their compounds, so one that has been made can seem unstable, most of all where that element is among its competing phases.", "r²SCAN can give a metal moments that are too large, or that the real one lacks, and can choose the wrong order."], "caution": "The crystal's structure or ground state is in some doubt; see the notes after the results.", "values": {"plasma_frequency_eV": 2.58, "rms_fermi_velocity_1e5_m_per_s": 3.75, "resistivity_times_mean_free_path_1e-16_ohm_m2": 29.2, "lowest_plasma_frequency_eV": 1.96, "highest_plasma_frequency_eV": 2.94, "resistivity_times_mean_free_path_along_best_axis_1e-16_ohm_m2": 22.4, "resistivity_times_mean_free_path_along_worst_axis_1e-16_ohm_m2": 47.9}, "structure": {"cell": {"a": 4.718, "b": 4.781, "c": 9.89, "beta": 91.1}, "sites": [["La", "2e", 0.2379, 0.25, 0.2576], ["Fe", "2e", 0.1911, 0.25, 0.893], ["Pd", "2e", 0.7073, 0.25, 0.4964], ["Sb", "2e", 0.2223, 0.25, 0.6364], ["Sb", "2e", 0.7108, 0.25, 0.0074]], "relaxed_in": "r²SCAN", "starting_structure": "a calculated one from the Open Quantum Materials Database"}, "ground_state": {"method": "r²SCAN", "program": "dft", "energy_above_hull_meV_per_atom": 131, "magnetic_order": "antiferromagnetic"}, "notes_on_the_results": {"notes": ["The plasma frequency is 2.94 eV along b, 2.75 at 19° from c and 1.96 at 19° from the normal to the bc plane, with a root mean square of 2.58. On their own k-mesh, these sums have 0.40 states per eV and atom at the Fermi level.", "The resistivity times λ is 22.4 × 10⁻¹⁶ Ω m² along b, 26.9 at 3° from [10−1] and 47.9 at 22° from the normal to the bc plane, with a harmonic mean of 29.2.", "The remaining notes are on the crystal's structure and ground state.", "The crystal's relaxation began in space group P4/nmm with 10 atoms in the primitive cell, and didn't keep that symmetry.", "The pattern of the opposed spins is in doubt, since the order that was lowest in rougher runs seems to lack a change of structure by which the ground state gained."]}, "run_times": {"this_property": ["r²SCAN single point with band energies, 17 runs (20 atoms, 256 k-points, spin-polarised): from 78 s (bands at 143 k-points) to 6.0 min (bands at 320 k-points) on 16 vCPUs, summing to 54 min.", "BoltzTraP2, band interpolation and Boltzmann transport, 5 runs (20 atoms, 18 bands): from 3 s (56 irreducible k-points) to 33 s (2,562 irreducible k-points) on 4 vCPUs (Intel Xeon), summing to 49 s.", "Together these used 15 vCPU-hours."]}}